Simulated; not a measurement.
{"formula": "Ag3InAl2Se6", "space_group": "I-4", "property": "surface energy and band edges", "of": {"face": "(1 1 0)", "terminations": ["Se, with Ag3Al3Se4 at 0.15 Å beneath it as cut", "3 Se, with Ag3In2Al at 0.15 Å beneath it as cut"]}, "method": {"name": "r²SCAN+rVV10 on a slab, with HSE06 for the band edges that are marked so", "program": "dft", "known_error": "In our tests on ten faces, ionisation energies were on average 0.4 eV off in HSE06 and 0.8 in r²SCAN, and up to 1.1 and 1.7 too low (MgO), and seven faces' affinities 0.3 and 0.4 eV off on average, and up to 0.9 and 1.2; the surface energy is untested."}, "notes": ["The cut breaks 4.2 Ag–Se (2.63 to 2.66 Å), 2.8 Al–Se (2.39 to 2.40 Å) and 1.4 In–Se (2.59 Å) bonds per nm², for the two new faces together.", "The slab's two sides differ, so its energy and stress are their means, and any pair of numbers is in the order of the terminations.", "The slab is bare and stoichiometric. A learned potential (PET-OMat) chose its cut and starting positions, from which r²SCAN+rVV10 relaxed it, with its middle held. A reconstruction may have been missed.", "The remaining notes are on the crystal's structure and ground state.", "r²SCAN+rVV10 puts Cu's and Ag's filled d levels too high, so such a compound's gap is typically 0.6 to 1.1 eV too narrow, and can close."], "structure": {"cell": {"a": 6.024, "c": 33.53}, "sites": [["Ag", "2a", 0, 0, 0], ["Ag", "2c", 0, 0.5, 0.25], ["Ag", "4e", 0, 0, 0.3365], ["Ag", "4f", 0, 0.5, 0.5792], ["In", "4e", 0, 0, 0.166], ["Al", "2b", 0, 0, 0.5], ["Al", "2d", 0, 0.5, 0.75], ["Al", "4f", 0, 0.5, 0.0804], ["Se", "8g", 0.2134, 0.2517, 0.4601], ["Se", "8g", 0.2269, 0.2609, 0.12], ["Se", "8g", 0.2319, 0.2677, 0.7902]], "relaxed_in": "r²SCAN+rVV10", "starting_structure": "a guess, made by putting other elements into another crystal's structure, and relaxing or resizing it with learned potentials", "slab": {"atoms": 120, "thickness_A": 21.3, "surface_cell": {"a": 8.52, "b": 17.3, "gamma": 104.3}}}, "values": {"mean_surface_energy_J_per_m2": 0.51, "ionisation_energy_eV": [5.92, 5.87], "electron_affinity_eV": [4.68, 4.64], "ionisation_energy_hse06_eV": [6.29, 6.24], "electron_affinity_hse06_eV": [4.48, 4.43], "mean_tensile_surface_stress_averaged_over_directions_N_per_m": 0.7, "outer_atoms_move_out_from_slab_middle_A": [{"Se": 0.36}, {"Se": 0.42}]}, "ground_state": {"method": "r²SCAN+rVV10", "program": "dft", "energy_above_hull_meV_per_atom": 1, "magnetic_order": "none"}, "run_times": {"this_property": ["The learned potential PET-OMat, first guess at the structure, which DFT may not use (24 atoms): 9 s on 4 vCPUs (AMD EPYC).", "The learned potential PET-OMat, screening and relaxations of candidate slabs, 4 runs: from 84 s (at most 128 atoms, 1 face) to 13 min (at most 128 atoms, 13 faces) on 16 vCPUs, summing to 19 min.", "r²SCAN+rVV10 single point, 21 runs: from 20 s (72 atoms, 2 k-points, cell with vacuum) to 4.4 min (120 atoms, 6 k-points, cell with vacuum) on 16 vCPUs, summing to 32 min.", "r²SCAN+rVV10 single point, 2 runs (24 atoms): 93 s (24 k-points) and 2.2 min (36 k-points) on 4 vCPUs (Intel Xeon).", "r²SCAN+rVV10 relaxation in a fixed cell, 10 runs (cell with vacuum): from 60 s (48 atoms, 3 k-points, 5 steps) to 4.5 min (120 atoms, 3 k-points, 7 steps) on 16 vCPUs, summing to 25 min.", "r²SCAN+rVV10 single point with band energies, 5 runs (cell with vacuum): from 3.9 min (72 atoms, 8 k-points, bands at 11 k-points) to 9.4 min (120 atoms, 6 k-points, bands at 17 k-points) on 16 vCPUs (Intel Xeon), summing to 35 min.", "r²SCAN+rVV10 single point with band energies (24 atoms, 25 k-points, bands at 1 k-point): 54 s on 4 vCPUs (Intel Xeon).", "HSE06 single point with band energies (24 atoms, 25 k-points, bands at 1 k-point): 1.7 min on 32 vCPUs (Intel Xeon).", "HSE06 single point, 5 runs (2 k-points, cell with vacuum): from 2.3 min (72 atoms) to 4.9 min (48 atoms) on 16 vCPUs, summing to 18 min.", "Together these used 36 vCPU-hours.", "These runs were for 5 cuts of its faces together."]}}